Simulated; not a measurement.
{"formula": "Cu3(AsF6)F6", "space_group": "Im-3m", "property": "surface energy and work function", "of": {"face": "(1 0 0)", "termination": "half a plane of F, with F at 0.17 Å beneath it as cut"}, "method": {"name": "r²SCAN on a slab", "program": "dft", "known_error": "In our r²SCAN tests on four faces of Fe and Ni, work functions were 0.25 to 1.0 eV too low, and Fe's mean surface energy matched measurement; other magnets' are untested."}, "notes": ["The slab was started in the crystal's magnetic order, and no other was tried at the face.", "The surface stress is rough: in our test on one face of a metal, it went from 0.8 to 1.9 N/m with the mesh and the thickness.", "The moments are sizes, for each element's outermost atoms, however deep those lie. Each is within a sphere whose radius is about 0.4 of its atom's shortest bond, so a change in that bond at the face changes the value by that alone.", "The cut leaves half of one plane on each side, and a face that ends in a whole plane can have very different values.", "The cut breaks 6.9 Cu–F (1.90 to 2.07 Å) bonds per nm², for the two new faces together.", "The slab is bare and stoichiometric. A learned potential (PET-OMat) chose its cut and starting positions, from which r²SCAN relaxed it, with its middle held. A reconstruction may have been missed, and no other thickness was tried.", "The remaining notes are on the crystal's structure and ground state.", "Without a U, r²SCAN can turn an insulating oxide or halide with moments into a metal.", "r²SCAN can give a metal moments that are too large, or that the real one lacks, and can choose the wrong order."], "caution": "Some of these results are doubtful; see the notes after them.", "structure": {"cell": {"a": 7.601}, "sites": [["Cu", "6b", 0, 0.5, 0.5], ["As", "2a", 0, 0, 0], ["F", "12d", 0.25, 0, 0.5], ["F", "12e", 0.2275, 0, 0]], "relaxed_in": "r²SCAN", "starting_structure": "a calculated one from the Materials Project", "slab": {"atoms": 64, "thickness_A": 15.2, "surface_cell": {"a": 7.6, "b": 7.6, "gamma": 90.0}}}, "values": {"surface_energy_J_per_m2": null, "work_function_eV": 8.63, "tensile_surface_stress_averaged_over_directions_N_per_m": 1.0, "outer_atoms_move_out_from_slab_middle_A": {"F": -0.11}, "moment_within_spheres_of_topmost_atoms_μB": {"Cu": {"least": 0.66, "greatest": 0.98}}, "their_moment_within_spheres_in_the_crystal_μB": {"Cu": 0.87}}, "ground_state": {"method": "r²SCAN", "program": "dft", "energy_above_hull_meV_per_atom": 53, "magnetic_order": "antiferromagnetic"}, "notes_on_the_results": {"notes": ["Relaxed in a learned potential, the crystal would itself distort in this face's cell. That may have lowered the surface energy by up to 0.09 J/m², so it isn't given as a value. The slab's free planes may have distorted too, so its other values are less sure.", "The atoms of so soft a crystal can stay where the learned potential left them, with forces under the limit, so the outer atoms' moves are unsure.", "Another cut of this face, which the learned potential puts about as low or lower, wasn't calculated to the end or failed a check.", "The remaining notes are on the crystal's structure and ground state.", "The ground state's Fermi level lies about 0.2 eV below a gap of about 0.9 eV, with 2 holes between them for every 32 atoms."]}, "run_times": {"this_property": ["The learned potential PET-OMat, first guess at the structure, which DFT may not use (32 atoms): 7 s on 4 vCPUs (AMD EPYC).", "The learned potential PET-OMat, screening and relaxations of candidate slabs, 5 runs: from 11 s (at most 96 atoms) to 7.8 min (at most 143 atoms, 2 faces) on 16 vCPUs, summing to 27 min.", "r²SCAN relaxation in a fixed cell, 4 runs (spin-polarised, cell with vacuum): from 3.0 min (64 atoms, 25 k-points, 6 steps) to 22 min (128 atoms, 12 k-points, 7 steps) on 16 vCPUs (Intel Xeon), summing to 35 min.", "r²SCAN single point, 7 runs (spin-polarised): from 57 s (32 atoms, 576 k-points) to 27 min (128 atoms, 30 k-points, cell with vacuum) on 16 vCPUs (Intel Xeon), summing to 51 min.", "r²SCAN single point with band energies (64 atoms, 48 k-points, bands at 14 k-points, spin-polarised, cell with vacuum): 6.5 min on 16 vCPUs (Intel Xeon).", "Together these used 32 vCPU-hours.", "These runs were for 4 cuts of its faces together."]}}